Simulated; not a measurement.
{"formula": "K5OsO6", "space_group": "C2/m", "property": "refractive index and optical absorption", "method": {"name": "r²SCAN by independent particles, moved to HSE06's gap, without excitons, local fields, phonons or spin–orbit coupling", "program": "dft", "known_error": "We have no test on magnets, and in our tests on 54 other crystals with direct gaps over 1.2 eV, it missed the refractive index measured below the gap by 3% on average."}, "notes": ["Spin–orbit coupling, which is left out, may change the gap and this spectrum.", "The onsets share the error of HSE06's gap. In our one test on a magnet of a 4d or 5d metal HSE06's gap was about 2 eV wider than the measured one, and in 44 magnetic insulators of 3d metals it missed by 0.7 eV on average.", "The remaining notes are on the crystal's structure and ground state.", "The magnetic orders were compared without spin–orbit coupling, which is strong on Os, and can change which is lowest.", "r²SCAN can choose the wrong magnetic order, or give one to a crystal that really has none."], "caution": "Some of these results are doubtful; see the notes after them.", "structure": {"cell": {"a": 6.333, "b": 10.868, "c": 6.139, "beta": 110.22}, "sites": [["K", "2a", 0, 0, 0], ["K", "4g", 0, 0.33, 0], ["K", "4h", 0, 0.1661, 0.5], ["Os", "2d", 0, 0.5, 0.5], ["O", "4i", 0.322, 0, 0.6865], ["O", "8j", 0.1885, 0.3744, 0.6947]], "relaxed_in": "r²SCAN", "starting_structure": "a calculated one, made by putting other elements into a structure from the Materials Project or the Crystallography Open Database and relaxing it with the learned potential PET-OMat"}, "values": {"refractive_index_at_long_wavelengths": 2.19, "electronic_permittivity": 4.79, "refractive_index_at_589_nm": 1.87, "refractive_index_at_589_nm_by_polarisation": {"along b": 1.43, "at 17° from a": 1.88, "at 38° from c": 2.2}, "birefringence_at_long_wavelengths": 0.33, "birefringence_at_589_nm": 0.77, "abbe_number": null, "onset_of_direct_absorption_at_1_per_μm_eV": 1.49, "onset_above_band_gap_eV": 0.03, "onset_of_direct_absorption_at_10_per_μm_eV": 1.49, "direct_absorption_at_589_nm_per_μm": 0, "efficiency_of_an_ideal_solar_cell_0.5_μm_thick_by_direct_absorption_percent": 16.9}, "ground_state": {"method": "r²SCAN", "program": "dft", "energy_above_hull_meV_per_atom": 0, "magnetic_order": "antiferromagnetic"}, "notes_on_the_results": {"notes": ["Every transition is moved up by 1.23 eV, which makes the least direct gap 1.49 eV, as in HSE06. The band gap in HSE06 is 1.46 eV, and without phonons nothing is absorbed between the two.", "The transition across r²SCAN's least direct gap is weak: its Kane energy 2|p|²/m is 0.03 eV, as a mean over polarisations. The first transition at that point whose mean Kane energy is 1 eV or more lies 2.89 eV higher. But absorption is strong just above that gap, so the transition across the least direct gap doesn't describe the edge.", "The polarisations' onsets lie close together: their spread, from where one reaches 1 per μm to where all do, is 0.07 eV.", "Up to 8 eV, the mean ε₂, smoothed by 0.1 eV, has 5 peaks, of which the lowest in energy and the most prominent are 7.2 at 1.6 eV, 0.97 at 2.4 eV, 9.8 at 4.4 eV and 2.5 at 5.6 eV.", "The mean index rises by 0.3944 from 656 to 486 nm, for an Abbe number of 2.2, which doesn't count, since the crystal absorbs at or near those wavelengths.", "Sunlight (AM1.5G) offers 30.5 mA/cm² above the band gap of 1.46 eV, of which a film 500 nm thick on a mirror, with no reflection at its front, absorbs 16.0. With only the radiative loss of a perfect absorber with that gap, a film's efficiency would be 16.9%. That is as uncertain as the absorption near the edge.", "The shift exceeds the gap that it corrects, so the strength of the absorption near the edge is uncertain. Where that absorption is strong, the index is uncertain too, even at long wavelengths. In a magnet one shift for all transitions is crude, and those within an ion's own shell, which colour many such crystals, are missing. If p, d or f levels of Os form a band edge, spin–orbit coupling mixes them, which can brighten a weak or forbidden transition, though not one that parity forbids.", "HSE06 can hold up moments and open a false gap in a compound of a 4d or 5d metal that is really a metal, as many ruthenates and molybdates are.", "The remaining notes are on the crystal's structure and ground state.", "Without a U, the gap in r²SCAN of a compound with moments on an open d shell can be several times too narrow."]}, "run_times": {"this_property": ["HSE06 single point with band energies (24 atoms, 24 k-points, bands at 8 k-points, spin-polarised): 54 s on 16 vCPUs (AMD EPYC).", "r²SCAN single point with independent-particle optics (24 atoms, 256 k-points, 188 bands, k·p interpolation between the k-points, spin-polarised): 3.7 min on 16 vCPUs (Intel Xeon).", "r²SCAN single point with independent-particle optics (24 atoms, 256 k-points, 1 k-point for the optics, 39 empty bands, spin-polarised): 75 s on 16 vCPUs (Intel Xeon).", "Together these used 94 vCPU-minutes."]}}